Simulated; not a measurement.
{"formula": "CaSeF6", "space_group": "R-3", "property": "electric field gradients and quadrupole couplings", "method": {"name": "r²SCAN", "program": "dft", "known_error": "In our tests on 74 crystals, 83 quadrupole couplings of various elements lay typically 10% from the measured ones, and within 25% four times in five, though small ones can be far off."}, "notes": ["The gradients are for atoms at rest. Vzz is the tensor's principal value of largest size. A coupling is the size of eQVzz/h, for the isotope's tabulated quadrupole moment Q (Stone, IAEA, INDC(NDS)-0833, 2021).", "The remaining notes are on the crystal's structure and ground state.", "The gap of a halide in r²SCAN is typically 25 to 35% too narrow, by our tests."], "structure": {"cell": {"a": 5.38, "c": 14.779}, "sites": [["Ca", "3a", 0, 0, 0], ["Se", "3b", 0, 0, 0.5], ["F", "18f", 0.03, 0.385, 0.2432]], "relaxed_in": "r²SCAN", "starting_structure": "a calculated one, made by putting other elements into a structure from the Materials Project or the Crystallography Open Database and relaxing it with the learned potential PET-OMat"}, "values": {"sites": {"Ca": {"Vzz_1e21_V_per_m2": -0.59, "asymmetry": 0.0, "Vzz_axis": "along c", "isotope": "43Ca", "quadrupole_coupling_size_MHz": 0.585, "highest_NQR_line_MHz": 0.125}, "Se": {"Vzz_1e21_V_per_m2": -0.49, "asymmetry": 0.0}, "F": {"Vzz_1e21_V_per_m2": 13.7, "asymmetry": 0.08}}}, "ground_state": {"method": "r²SCAN", "program": "dft", "energy_above_hull_meV_per_atom": 114, "magnetic_order": "none"}, "run_times": {"this_property": ["r²SCAN single point with electric field gradients (8 atoms, 7×7×7 k-mesh): 8 s on 4 vCPUs (AMD EPYC)."]}}